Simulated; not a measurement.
{"formula": "Ba2TbWO6", "space_group": "C2/m", "property": "refractive index and optical absorption", "method": {"name": "r²SCAN+U by independent particles, moved to HSE06's gap, without excitons, local fields, phonons or spin–orbit coupling", "program": "our DFT code", "known_error": "We have no test on magnets or with 4f electrons held in the core, and in our tests on 54 other crystals with direct gaps over 1.2 eV, it missed the refractive index measured below the gap by 3% on average."}, "notes": ["In a magnet one shift for all transitions is crude, and those within an ion's own shell, which colour many such crystals, are missing. If p, d or f levels of W form a band edge, spin–orbit coupling mixes them, which can brighten a weak or forbidden transition, though not one that parity forbids, and can shrink the spread between polarisations. The 4f electrons of Tb are held in the core, so every transition from or to them is missing, and the real crystal can absorb light below these onsets.", "Spin–orbit coupling, which is left out, may change the gap and this spectrum.", "Spin–orbit coupling, which is left out, may lower the onsets.", "The onsets share the error of HSE06's gap. In our one test on a magnet of a 4d or 5d metal HSE06's gap was about 2 eV wider than the measured one, and in 44 magnetic insulators of 3d metals it missed by 0.7 eV on average.", "The remaining notes are on the crystal's structure and ground state.", "Tb is calculated as trivalent, with its 4f electrons held in the core, so their moment and levels are left out. Its PAW file is pslibrary's, regenerated with an added f projector that was set by agreement with VASP.", "Tb's filled 4f level can really lie above the anions' bands, and narrow the gap greatly.", "VASP's runs for spin–orbit coupling didn't start from the ground state's filling of the orbitals, and with a U they may have ended in others.", "The gap in r²SCAN+U may be too narrow, but a U on Mo or W can also open a gap in a crystal that is really a metal.", "The ground state's values with spin–orbit coupling are our DFT code's without it, plus the changes that VASP finds in r²SCAN+U, since our DFT code can't add it with our PAW files that hold 4f electrons in the core.", "The magnetic orders were compared without spin–orbit coupling, which is strong on W, and can change which is lowest.", "r²SCAN+U can choose the wrong magnetic order, or give one to a crystal that really has none.", "A U can give moments to a compound with one d electron that really has none, as it does the metal SrVO₃, and VO₂, whose ions really pair."], "caution": "Some of these results are doubtful; see the notes after them.", "values": {"refractive_index_at_long_wavelengths": 2.19, "electronic_permittivity": 4.79, "refractive_index_at_589_nm": 2.3, "refractive_index_at_589_nm_by_polarisation": {"nearly perpendicular to the ab plane": 2.24, "at 5° from b": 2.32, "at 10° from a": 2.33}, "birefringence_at_long_wavelengths": 0.017, "birefringence_at_589_nm": 0.09, "abbe_number": null, "onset_of_direct_absorption_at_1_per_μm_eV": 2.57, "onset_above_band_gap_eV": 1.69, "onset_of_direct_absorption_at_10_per_μm_eV": 2.65, "direct_absorption_at_589_nm_per_μm": 0.29, "efficiency_of_an_ideal_solar_cell_0.5_μm_thick_by_direct_absorption_percent": 8.2}, "structure": {"cell": {"a": 8.482, "b": 8.533, "c": 5.93, "beta": 135.45}, "sites": [["Ba", "4g", 0, 0.2515, 0], ["Tb", "2c", 0, 0, 0.5], ["W", "2d", 0, 0.5, 0.5], ["O", "4h", 0, 0.2632, 0.5], ["O", "4i", 0.2452, 0, 0.0417], ["O", "4i", 0.289, 0, 0.5513]], "relaxed_in": "r²SCAN+U (U = 3 eV on W)", "starting_structure": "a calculated one from the Materials Project"}, "ground_state": {"method": "r²SCAN+U", "program": "our DFT code", "energy_above_hull_meV_per_atom": 0, "magnetic_order_without_4f_moments": "antiferromagnetic"}, "notes_on_the_results": {"notes": ["Every transition is moved down by 0.13 eV, which makes the least direct gap 0.95 eV, as in HSE06. The band gap in HSE06 is 0.88 eV, and without phonons nothing is absorbed between the two.", "The transition across r²SCAN+U's least direct gap is forbidden or nearly so: its Kane energy 2|p|²/m is under 0.01 eV. No transition at that point up to 3.0 eV higher has a mean Kane energy of 1 eV.", "Direct absorption that is under 1 per μm, but can still matter in a thick piece, begins at the least direct gap of 0.95 eV.", "Some polarisation reaches 1 per μm at 2.47 eV, but from 3.05 to 3.44 eV none does, and only at 3.70 eV do they all. The first polarisation lies at 5° from a and the last at 19° from a, 24° apart. In between, the strongest absorption falls back to 0.48 per μm, at 3.14 eV.", "Up to 8 eV, the mean ε₂, smoothed by 0.1 eV, has peaks of 2.0 at 2.7 eV, 4.2 at 5.5 eV and 5.2 at 7.1 eV.", "Light of 589 nm lies above the direct gap, so the index there is the real part of a complex one, which we haven't tested and which can change fast with the wavelength. The mean index rises by 0.2533 from 656 to 486 nm, for an Abbe number of 5.1, which doesn't count, since the crystal absorbs at or near those wavelengths.", "Sunlight (AM1.5G) offers 52.1 mA/cm² above the band gap of 0.88 eV, of which a film 500 nm thick on a mirror, with no reflection at its front, absorbs 15.9 by direct transitions. With only the radiative loss of a perfect absorber with that gap, a film's efficiency would be 8.2%.", "A weaker band lies below the main absorption, and the onset at 1 per μm may be either's.", "HSE06 can hold up moments and open a false gap in a compound of a 4d or 5d metal that is really a metal, as many ruthenates and molybdates are.", "The remaining notes are on the crystal's structure and ground state.", "The lowest calculated mixture of competing phases rests on the fitted energy of W, with which that metal's compounds are usually off by 0.1 eV for each of its atoms, and seldom by over 0.3. Alloys and other metal-rich compounds of W are left out in r²SCAN+U, and one of them might lower the mixture."]}, "run_times": {"this_property": ["Our DFT code, HSE06 single point with band energies, 2 runs (20 atoms, 24 k-points, bands at 6 k-points, spin-polarised): 15 to 20 min each on 16 vCPUs (Intel Xeon).", "Our DFT code, PBEsol+U single point, 2 runs (20 atoms, 8 k-points, spin-polarised): 21 to 24 s each on 4 vCPUs (Intel Xeon).", "Our DFT code, PBEsol+U search for the lowest filling of the orbitals (20 atoms, 8 k-points, spin-polarised, light settings): 2.5 min on 4 vCPUs (Intel Xeon).", "Our DFT code, r²SCAN+U single point with independent-particle optics (20 atoms, 150 k-points, 185 bands, k·p interpolation between the k-points, spin-polarised): 3.6 min on 16 vCPUs (Intel Xeon).", "Our DFT code, r²SCAN+U single point with independent-particle optics (20 atoms, 150 k-points, 1 k-point for the optics, 67 empty bands, spin-polarised): 2.5 min on 16 vCPUs (Intel Xeon).", "Together these used 11 vCPU-hours."]}}